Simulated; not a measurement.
{"formula": "AlAs", "space_group": "F-43m", "property": "an insulator's gap by GW with its levels iterated, and r²SCAN's screening held", "method": {"name": "evGW₀, starting from the crystal as relaxed in r²SCAN", "program": "VASP 6.6.1; our DFT code", "as_run": ["evGW₀, by VASP on top of our DFT code's G₀W₀, on the structure that r²SCAN relaxed in our DFT code, without spin–orbit coupling or phonons. The levels in G are iterated, while the orbitals and the screening stay r²SCAN's."], "by_quantity": ["band gap, least direct gap: evGW₀"], "in_general": "The quasiparticle levels are put back into the Green's function until they reproduce themselves, while the orbitals and the screening stay r²SCAN's. That suits s and p semiconductors, and fails where r²SCAN's bands are poor. Spin–orbit coupling and phonons are left out. On nine simple solids it missed measured gaps, with phonons' effect removed, by 0.1 eV on average and 0.4 at worst. Our DFT code calculates the first step and VASP the further cycles. Our own scripts extrapolate the first step in plane waves and k-points, add the cycles' change, and interpolate onto denser bands."}, "notes": ["evGW₀, by VASP on top of our DFT code's G₀W₀, on the structure that r²SCAN relaxed in our DFT code, without spin–orbit coupling or phonons. The levels in G are iterated, while the orbitals and the screening stay r²SCAN's.", "Convergence: the first step is our DFT code's, extrapolated in its k-mesh and basis. What the cycles add to it is VASP's, on 64 k-points with the screening cut off at 100 eV. The numerical error is about ±0.10 eV, its largest part from the first step's extrapolations."], "values": {"band_gap_by_evGW₀_in_eV": 2.58, "least_direct_gap_by_evGW₀_in_eV": 3.31}, "structure": {"cell": {"a": 5.678}, "sites": [["Al", "4a", 0, 0, 0], ["As", "4c", 0.25, 0.25, 0.25]], "relaxed_in": "r²SCAN", "starting_structure": "a measured one from the Crystallography Open Database"}, "notes_on_the_results": {"notes": ["Band gap by evGW₀: 2.58 eV, indirect, from Γ to X. The least direct gap is 3.31 eV, at Γ.", "Between the two edge states r²SCAN gives a gap of 1.82 eV, one step of GW from it gives 2.52 and evGW₀ gives 2.58.", "One step keeps only the share Z of the correction, 0.78 at the top and 0.80 at the bottom, and iterating the levels restores part of the rest."], "on_the_method": {"caveats": ["The numerical error is about ±0.10 eV, its largest part from the first step's extrapolations."], "uncertainty_of_the_calculation": {"band gap": "0.1 eV"}}}, "run_times": {"this_calculation": ["Our DFT code, G₀W₀@r²SCAN quasiparticle energies with their ground state, 6 runs (2 atoms): from 2 s (2×2×2 k-mesh, 113 bands, 100 eV screening cutoff) to 1.7 min (2×2×2 k-mesh, 1,541 bands, 600 eV screening cutoff) on 4 vCPUs (Intel Xeon), summing to 3.3 min.", "Our DFT code, r²SCAN single point with band energies (2 atoms, 6×6×6 k-mesh, bands at 9 k-points): 1 s on 4 vCPUs (Intel Xeon)."]}}